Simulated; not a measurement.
{"formula": "YRh4In6", "space_group": "I-42m", "property": "plasma frequency and Fermi velocity", "method": {"name": "r²SCAN", "program": "The DFT code and BoltzTraP2 26.3.1", "known_error": "In our tests on 28 metals, its plasma frequencies missed the measured ones by 13% in the median and were mostly too high, most of all in the magnets Fe and FeSn, at 1.7 and 2.6 times the measured."}, "notes": ["BoltzTraP2 interpolated the bands from 219 irreducible k-points. The sums over the Fermi surface are at 300 K, without spin–orbit coupling. The plasma frequency is Drude's, unscreened. All electrons are taken to have one mean free path λ, which isn't calculated. Correlations that make electrons heavier are left out."], "structure": {"cell": {"a": 6.874, "c": 9.904}, "sites": [["Y", "2a", 0, 0, 0], ["Rh", "8i", 0.1805, 0.1805, 0.4285], ["In", "4c", 0, 0.5, 0], ["In", "8i", 0.1722, 0.1722, 0.7072]], "relaxed_in": "r²SCAN", "starting_structure": "a calculated one from the Alexandria database"}, "values": {"plasma_frequency_eV": 2.73, "rms_fermi_velocity_1e5_m_per_s": 3.35, "resistivity_times_mean_free_path_1e-16_ohm_m2": 24.4, "lowest_plasma_frequency_eV": 2.26, "highest_plasma_frequency_eV": 2.94, "resistivity_times_mean_free_path_along_best_axis_1e-16_ohm_m2": 21.7, "resistivity_times_mean_free_path_along_worst_axis_1e-16_ohm_m2": 32.4}, "ground_state": {"method": "r²SCAN", "program": "dft", "energy_above_hull_meV_per_atom": 89, "magnetic_order": "none"}, "notes_on_the_results": {"notes": ["The plasma frequency is 2.94 eV in the ab plane and 2.26 along c, with a root mean square of 2.73. On their own k-mesh, these sums have 0.54 states per eV and atom at the Fermi level.", "The resistivity times λ is 21.7 × 10⁻¹⁶ Ω m² in the ab plane and 32.4 along c, with a harmonic mean of 24.4."]}, "run_times": {"this_property": ["r²SCAN single point with band energies (11 atoms, 200 k-points, bands at 40 k-points): 22 s on 4 vCPUs (AMD EPYC).", "r²SCAN single point with band energies, 4 runs (11 atoms, 200 k-points): from 13 s (bands at 102 k-points) to 34 s (bands at 320 k-points) on 16 vCPUs (AMD EPYC), summing to 96 s.", "BoltzTraP2, band interpolation and Boltzmann transport, 3 runs (11 atoms, 6 bands): from 3 s (40 irreducible k-points) to 4 s (219 irreducible k-points) on 4 vCPUs (Intel Xeon), summing to 10 s.", "Together these used 28 vCPU-minutes."]}}